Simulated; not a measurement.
{"formula": "KEuGe2O6", "space_group": "C2/c", "property": "refractive index and optical absorption", "method": {"name": "r²SCAN by independent particles, moved to HSE06's gap, without excitons, local fields, phonons or spin–orbit coupling", "program": "dft", "known_error": "We have no test on magnets, and in our tests on 54 other crystals with direct gaps over 1.2 eV, it missed the refractive index measured below the gap by 3% on average."}, "notes": ["Spin–orbit coupling, which is left out, splits a partly filled f shell, and may change the gap and this spectrum markedly.", "The onsets share the error of HSE06's gap. We have no test on trivalent europium, whose empty 4f level may set the gap, and in our tests on three chalcogenides of divalent europium, whose gaps start from 4f levels, HSE06 was 1 to 1.5 eV narrower than the measured gap.", "Coordinates of k are in the reciprocal axes of the conventional cell.", "The remaining notes are on the crystal's structure and ground state.", "r²SCAN puts Eu's filled 4f levels too high, which narrows the gap of a compound of divalent Eu or closes it, and its volume can be 5% too small. It also binds trivalent Eu too weakly, by about 0.6 eV for each Eu atom beyond its usual error, in our test against measurement.", "Beside the open 4f shell of trivalent Ce, Eu or Yb, the gap in r²SCAN usually opens at the 4f levels, and was 4 to 8 times too narrow in our tests on five oxides.", "r²SCAN can choose the wrong magnetic order, or give one to a crystal that really has none."], "caution": "Some of these results are doubtful; see the notes after them.", "structure": {"cell": {"a": 8.672, "b": 10.925, "c": 19.268, "beta": 102.25}, "sites": [["K", "4e", 0, 0.1052, 0.25], ["K", "8f", 0.1828, 0.3951, 0.5743], ["Eu", "4e", 0, 0.6423, 0.25], ["Eu", "8f", 0.1797, 0.2082, 0.0822], ["Ge", "8f", 0.0269, 0.0887, 0.5931], ["Ge", "8f", 0.1136, 0.4194, 0.3928], ["Ge", "8f", 0.2343, 0.3669, 0.2592], ["O", "8f", -0.0031, 0.0664, 0.3976], ["O", "8f", 0.0228, 0.3745, 0.06], ["O", "8f", 0.0742, 0.1546, 0.6808], ["O", "8f", 0.104, 0.326, 0.3162], ["O", "8f", 0.1088, 0.4254, 0.8717], ["O", "8f", 0.1313, 0.1671, 0.9573], ["O", "8f", 0.1948, 0.1176, 0.5553], ["O", "8f", 0.1936, 0.4894, 0.7243], ["O", "8f", 0.2467, 0.2511, 0.7979]], "relaxed_in": "r²SCAN", "starting_structure": "a measured one from the Crystallography Open Database"}, "values": {"refractive_index_at_long_wavelengths": 1.71, "electronic_permittivity": 2.92, "refractive_index_at_589_nm": 1.74, "refractive_index_at_589_nm_by_polarisation": {"at 20° from c": 1.72, "along b": 1.75, "at 32° from a": 1.76}, "birefringence_at_long_wavelengths": 0.032, "birefringence_at_589_nm": 0.037, "abbe_number": 24, "onset_of_direct_absorption_at_1_per_μm_eV": 3.29, "onset_above_band_gap_eV": 0.0, "onset_of_direct_absorption_at_10_per_μm_eV": 3.29, "direct_absorption_at_589_nm_per_μm": 0, "efficiency_of_an_ideal_solar_cell_0.5_μm_thick_by_direct_absorption_percent": 2.3}, "ground_state": {"method": "r²SCAN", "program": "dft", "energy_above_hull_meV_per_atom": 0, "magnetic_order": "ferromagnetic", "kind_of_order_is_decided_in_this_method": false}, "notes_on_the_results": {"notes": ["Every transition is moved up by 2.81 eV, which makes the least direct gap 3.29 eV, as in HSE06. That is also its band gap.", "The transition across r²SCAN's least direct gap, at a point near k = (0.29, 0.38, 0), is forbidden or nearly so: its Kane energy 2|p|²/m is under 0.01 eV. No transition at that point up to 3.0 eV higher has a mean Kane energy of 1 eV. But absorption is strong just above that gap, so the transition across the least direct gap doesn't describe the edge.", "The shift exceeds the gap that it corrects, so the strength of the absorption near the edge is uncertain. Where that absorption is strong, the index is uncertain too, even at long wavelengths. In a magnet one shift for all transitions is crude, and those within an ion's own shell, which colour many such crystals, are missing. r²SCAN misplaces the f levels of Eu, so the transitions from or to them are unreliable.", "The remaining notes are on the crystal's structure and ground state.", "Its Eu has a moment of about 6 μB, which marks it as trivalent, or nearly so. The real trivalent ion has no moment in its ground state, since its orbital moment, which is left out here, cancels its spin. r²SCAN also puts its one empty majority-spin 4f level at or just above the Fermi level, which closes any real gap or makes it far too narrow.", "The magnetic order is undecided, since the lowest states are too close to rank with confidence.", "The gap depends on the order: in r²SCAN and on the same k-points, another state, with opposed spins and no net moment, has a gap that is 0.08 eV wider."]}, "run_times": {"this_property": ["HSE06 single point with band energies (60 atoms, 9 k-points, bands at 3 k-points, spin-polarised): 3.8 min on 32 vCPUs (Intel Xeon).", "r²SCAN single point with independent-particle optics (60 atoms, 50 k-points, 546 bands, k·p interpolation between the k-points, spin-polarised): 4.2 min on 16 vCPUs (AMD EPYC).", "r²SCAN single point with independent-particle optics (60 atoms, 50 k-points, 1 k-point for the optics, 141 empty bands, spin-polarised): 24 min on 32 vCPUs (Intel Xeon).", "Together these used 16 vCPU-hours."]}}